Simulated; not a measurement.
{"material": "Sc on CdS(0001)", "family": "semiconductors under one contact", "design": {"semiconductor": "CdS", "face": "(0001)", "contact": "Sc"}, "name": "Sc on CdS(0001)", "semiconductor": "CdS", "semiconductor_face": "(0001)", "contact": "Sc", "contact_structure": "hcp", "contact_space_group": "P6_3/mmc", "spin": "none, so any magnetic order is left out", "terminating_element": null, "segregated_element": null, "method": "Periodic cells of alternating semiconductor and contact, each with two interfaces and its own orientation of the contact, which takes the strain. The learned potential PET-MAD chose each cell's endings and arrangement. Our DFT code then relaxed all but the semiconductor's middle in r²SCAN (PAW, 480 eV). A barrier joins r²SCAN's Fermi level to the bulk's HSE06 band edges through the electrostatic potential in that middle, with spin–orbit coupling in the valence edge. It is the named face's, and the interface energy is the mean of that face's and the opposite one's. The interface energy is against the bulk semiconductor and the strained contact, whose strain energy is the learned potential's, at the chemical potentials given, which are in the middle of any range that is left free, and against the pure element for any added atoms. That with no reservoir has each cell at the potentials that favour it least, of those that the two crystals allow. A relaxation has settled once its forces are under 0.12 eV/Å and the next step promises under 0.03 eV, or once they are under 0.35 eV/Å and two steps have gained under 0.03 eV.", "check_against_measurements": {"summary": "The calculated electron barriers were compared with 84 published values, for cleanly laid metals and a few silicides on 16 semiconductors, and their difference between two semiconductors under one contact was 0.42 eV off (root mean square), or 0.38 eV without two partly finished cases. Diamond, SiC, GaN and ZnO were then set aside, as their barriers had been 0.6 to 1.2 eV off in separate checks of changing the contact, and on the other eleven it was 0.30 eV off, against 0.58 eV for predicting none, with barriers that were 0.16 eV too low on average, and nearly 0.4 eV on ZnS, ZnTe and CdTe. The difference between two contacts on one III–V crystal was worse than predicting none, and so was that between two nitrides or other such compounds on Si or Ge. On Ge, counting a later comparison, six of the seven contacts that were calculated under 0.35 eV measure 0.49 to 0.60. The ordered alloys, InAs, GaSb, AlSb, AlP, BP, BAs, BeTe, CdSe, the polar faces of CdS, compound contacts on any of these but Si and Ge, hole barriers, interface energies and the effect of changing the face are unchecked.", "properties": {"electron barrier": {"bar": "missed, with an error in a change of 0.42 eV, against a bar of 0.40 and 1.50 for predicting no change, once two partly finished cases are counted", "least_change_taken_as_resolved": "0.45 eV"}}, "failed": {"a barrier's change between two contacts on one III–V crystal": "an error in a change of 0.22 eV, against a bar of 0.40 and 0.17 for predicting no change", "a barrier's change between two nitrides or other such compounds on Si or Ge": "an error in a change of 0.36 eV, against a bar of 0.40 and 0.26 for predicting no change"}}, "notes": ["on this polar face the barrier is rough, as the potential's slope in the semiconductor's middle is followed in a straight line to the face", "every interface is clean and at 0 K; the search lets the outer 3 to 4 Å of each crystal mix, which for a reactive metal can take up most or all of the contact, as that may be only 11 Å thick", "the search is short and can miss the lowest arrangement, and the barriers have no image lowering or band bending", "the k-mesh is shifted to leave out the zone's centre, so states at a band's very edge aren't sampled; a negative barrier means that the Fermi level lies in the band, and its size is rough", "VASP supplied the band edges' small steps from the k-mesh to the true extrema, and the spin–orbit shift", "the search could add or remove outer atoms, so the element that meets the contact needn't be the one that usually ends this face"], "caution": "Some of these results are doubtful; see the notes after them.", "electron_barrier_eV": -0.23, "hole_barrier_eV": 2.39, "hse06_band_gap_eV": 2.16, "interface_energy_J_per_m2": -3.39, "interface_energy_with_no_reservoir_J_per_m2": -2.62, "values_are": "means over the cells", "cells_without_a_result": 0, "barrier_standard_error_eV": 0.11, "barrier_standard_error_is": "from these cells' scatter", "chemical_potentials_against_the_elements_eV": {"Cd": -0.81, "S": -0.81, "Sc": 0.0}, "cells": [{"contact_face": "(0001)", "contact_strains_percent": [-5.3, -5.3], "area_angstrom2": 60.2, "formula": "Cd28S36Sc48", "electron_barrier_eV": -0.12, "hole_barrier_eV": 2.28, "interface_energy_J_per_m2": -3.62, "rough_electron_barrier_at_the_opposite_face_eV": -0.4, "depth_of_the_deepest_atom_whose_bonding_differs_from_the_bulks_angstrom": 4.2, "k_mesh": [4, 4, 1], "largest_force_eV_per_angstrom": 0.074, "relaxation_settled": true, "thickest_mixed_layer_angstrom": 4.4, "contact_atoms": 48, "contact_atoms_over_3.6_angstrom_from_the_semiconductors": 22, "structure_from_the_learned_potential": {"lattice_angstrom": [[8.341, 0.0, 0.0], [-4.17, 7.223, 0.0], [-1.214, -0.468, 43.561]], "species": ["Sc", "Sc", "Sc", "Sc", "Sc", "Sc", "Sc", "S", "S", "Cd", "Cd", "Sc", "Sc", "Sc", "Sc", "S", "S", "S", "Cd", "S", "Sc", "Cd", "Sc", "S", "S", "S", "S", "Cd", "Cd", "Cd", "Cd", "S", "S", "S", "S", "Cd", "Cd", "Cd", "Cd", "S", "S", "S", "S", "Cd", "Cd", "Cd", "Cd", "S", "S", "S", "S", "Cd", "Cd", "Cd", "Cd", "S", "S", "S", "S", "Cd", "Cd", "Cd", "Cd", "S", "S", "S", "S", "Cd", "Cd", "Cd", "Cd", "Sc", "Sc", "Sc", "S", "S", "S", "S", "Sc", "Sc", "Sc", "Sc", "S", "S", "Sc", "Sc", "Sc", "Sc", "Sc", "Sc", "Sc", "Sc", "Sc", "Sc", "Sc", "Sc", "Sc", "Sc", "Sc", "Sc", "Sc", "Sc", "Sc", "Sc", "Sc", "Sc", "Sc", "Sc", "Sc", "Sc", "Sc", "Sc"], "cartesian_positions_angstrom": [[2.641, 6.112, -17.094], [5.029, 4.012, -17.039], [-0.295, 5.03, -17.008], [4.296, 0.875, -16.86], [-2.757, 7.107, -16.813], [7.258, 1.917, -16.775], [2.047, 3.038, -16.593], [-0.182, 3.481, -14.869], [2.522, 1.212, -14.809], [4.134, 5.335, -14.65], [1.697, 6.896, -14.55], [-1.263, 5.956, -14.12], [4.687, 2.436, -14.099], [0.198, 1.057, -13.541], [1.746, 4.175, -13.19], [6.252, 1.435, -12.452], [-2.504, 6.65, -11.952], [3.798, 3.266, -11.843], [0.504, 6.256, -11.624], [0.484, 2.746, -11.598], [-1.884, 3.805, -11.557], [3.31, 6.034, -11.245], [2.362, 1.653, -10.503], [4.09, 0.144, -9.104], [-2.007, 3.743, -9.009], [8.301, 0.04, -8.926], [2.148, 3.511, -8.729], [2.053, 6.036, -8.041], [-2.118, 6.113, -8.016], [-0.055, 2.432, -8.003], [4.368, 2.508, -7.975], [2.085, 6.019, -5.5], [4.17, 2.408, -5.5], [-2.085, 6.019, -5.5], [0.0, 2.408, -5.5], [0.0, 0.0, -4.666], [-2.085, 3.612, -4.666], [4.17, 0.0, -4.666], [2.085, 3.612, -4.666], [0.0, 0.0, -2.112], [-2.085, 3.612, -2.112], [4.17, 0.0, -2.112], [2.085, 3.612, -2.112], [2.085, 6.019, -1.277], [4.17, 2.408, -1.277], [-2.085, 6.019, -1.277], [0.0, 2.408, -1.277], [2.085, 6.019, 1.277], [4.17, 2.408, 1.277], [-2.085, 6.019, 1.277], [0.0, 2.408, 1.277], [0.0, 0.0, 2.112], [-2.085, 3.612, 2.112], [4.17, 0.0, 2.112], [2.085, 3.612, 2.112], [0.0, 0.0, 4.666], [-2.085, 3.612, 4.666], [4.17, 0.0, 4.666], [2.085, 3.612, 4.666], [2.085, 6.019, 5.5], [4.17, 2.408, 5.5], [-2.085, 6.019, 5.5], [0.0, 2.408, 5.5], [-2.196, 6.121, 7.964], [-0.031, 2.354, 8.112], [2.071, 6.112, 8.145], [4.222, 2.346, 8.098], [2.115, 3.627, 8.848], [-4.071, 7.13, 9.283], [-2.063, 3.954, 9.194], [-0.312, 6.898, 9.382], [0.033, 2.59, 10.652], [1.988, 5.878, 10.75], [4.264, 2.336, 10.557], [4.061, 4.66, 11.684], [0.203, 4.505, 12.443], [6.364, 1.326, 11.682], [2.079, 1.396, 11.697], [-2.256, 3.739, 12.923], [-0.27, 7.103, 12.84], [-3.995, 7.075, 12.578], [2.434, 3.468, 13.207], [2.175, 6.471, 14.11], [4.313, 2.059, 14.248], [0.146, 4.423, 15.235], [-2.239, 6.289, 15.718], [4.888, 0.213, 15.979], [-0.497, 1.118, 15.675], [5.568, 3.307, 16.069], [3.144, 5.264, 16.07], [2.419, 2.203, 16.066], [1.993, 3.892, 18.66], [4.962, 4.904, 18.667], [6.741, -0.202, 18.591], [4.347, 1.832, 18.66], [-0.405, 5.881, 18.419], [1.389, 0.716, 18.558], [-0.904, 2.821, 18.471], [1.387, 5.607, 21.298], [-3.957, 6.635, 21.329], [6.177, 1.478, 21.318], [3.772, 3.534, 21.369], [3.176, 0.423, 21.295], [0.797, 2.496, 21.318], [-1.561, 4.553, 21.279], [1.967, 3.857, 24.027], [4.981, 4.92, 23.999], [6.774, -0.254, 24.0], [4.391, 1.782, 24.01], [-0.398, 5.957, 23.945], [1.395, 0.804, 24.053], [-0.989, 2.832, 24.058]]}, "structure_relaxed_in_r2scan": {"lattice_angstrom": [[8.341, 0.0, 0.0], [-4.17, 7.223, 0.0], [-1.267, -0.485, 43.561]], "species": ["Sc", "Sc", "Sc", "Sc", "Sc", "Sc", "Sc", "S", "S", "Cd", "Cd", "Sc", "Sc", "Sc", "Sc", "S", "S", "S", "Cd", "S", "Sc", "Cd", "Sc", "S", "S", "S", "S", "Cd", "Cd", "Cd", "Cd", "S", "S", "S", "S", "Cd", "Cd", "Cd", "Cd", "S", "S", "S", "S", "Cd", "Cd", "Cd", "Cd", "S", "S", "S", "S", "Cd", "Cd", "Cd", "Cd", "S", "S", "S", "S", "Cd", "Cd", "Cd", "Cd", "S", "S", "S", "S", "Cd", "Cd", "Cd", "Cd", "Sc", "Sc", "Sc", "S", "S", "S", "S", "Sc", "Sc", "Sc", "Sc", "S", "S", "Sc", "Sc", "Sc", "Sc", "Sc", "Sc", "Sc", "Sc", "Sc", "Sc", "Sc", "Sc", "Sc", "Sc", "Sc", "Sc", "Sc", "Sc", "Sc", "Sc", "Sc", "Sc", "Sc", "Sc", "Sc", "Sc", "Sc", "Sc"], "cartesian_positions_angstrom": [[2.661, 6.071, -17.068], [5.012, 3.975, -17.038], [-0.26, 4.94, -17.067], [4.294, 0.777, -16.878], [-2.779, 7.043, -16.831], [7.268, 1.886, -16.793], [2.038, 2.9, -16.553], [-0.078, 3.446, -14.927], [2.576, 1.046, -14.898], [4.165, 5.281, -14.593], [1.743, 6.902, -14.555], [-1.25, 5.846, -14.158], [4.572, 2.38, -14.043], [0.259, 1.111, -13.665], [1.714, 4.211, -13.152], [6.286, 1.436, -12.508], [-2.441, 6.616, -11.952], [3.722, 3.166, -11.79], [0.504, 6.333, -11.602], [0.418, 2.793, -11.606], [-1.988, 3.793, -11.605], [3.318, 6.076, -11.357], [2.208, 1.588, -10.495], [4.097, 0.158, -9.078], [-2.058, 3.777, -9.003], [8.375, 0.137, -8.947], [2.117, 3.524, -8.705], [2.095, 6.056, -8.137], [-2.104, 6.143, -8.029], [-0.093, 2.503, -8.011], [4.324, 2.52, -8.0], [2.085, 6.019, -5.5], [4.17, 2.408, -5.5], [-2.085, 6.019, -5.5], [0.0, 2.408, -5.5], [0.0, 0.0, -4.666], [-2.085, 3.612, -4.666], [4.17, 0.0, -4.666], [2.085, 3.612, -4.666], [0.0, 0.0, -2.112], [-2.085, 3.612, -2.112], [4.17, 0.0, -2.112], [2.085, 3.612, -2.112], [2.085, 6.019, -1.277], [4.17, 2.408, -1.277], [-2.085, 6.019, -1.277], [0.0, 2.408, -1.277], [2.085, 6.019, 1.277], [4.17, 2.408, 1.277], [-2.085, 6.019, 1.277], [0.0, 2.408, 1.277], [0.0, 0.0, 2.112], [-2.085, 3.612, 2.112], [4.17, 0.0, 2.112], [2.085, 3.612, 2.112], [0.0, 0.0, 4.666], [-2.085, 3.612, 4.666], [4.17, 0.0, 4.666], [2.085, 3.612, 4.666], [2.085, 6.019, 5.5], [4.17, 2.408, 5.5], [-2.085, 6.019, 5.5], [0.0, 2.408, 5.5], [-2.167, 6.21, 7.933], [-0.045, 2.326, 8.087], [2.129, 6.069, 8.09], [4.362, 2.345, 8.074], [2.167, 3.52, 8.727], [-4.078, 7.157, 9.283], [-1.928, 4.097, 9.232], [-0.22, 6.992, 9.304], [0.14, 2.621, 10.629], [2.026, 5.705, 10.606], [4.318, 2.418, 10.543], [4.093, 4.664, 11.826], [0.375, 4.615, 12.436], [6.39, 1.414, 11.751], [2.174, 1.348, 11.762], [-2.128, 3.812, 13.062], [0.053, 7.319, 12.968], [-4.024, 7.115, 12.613], [2.48, 3.356, 13.282], [2.309, 6.606, 14.321], [4.492, 2.233, 14.429], [0.368, 4.639, 15.237], [-2.1, 6.47, 15.493], [5.006, 0.336, 16.168], [-0.403, 1.467, 15.595], [5.711, 3.546, 16.259], [3.392, 5.528, 16.278], [2.539, 2.264, 16.131], [1.791, 3.875, 18.582], [4.771, 4.724, 18.963], [6.488, -0.331, 18.851], [4.104, 1.758, 18.801], [-0.639, 5.752, 18.323], [1.162, 0.516, 18.36], [-1.087, 2.584, 18.655], [1.26, 5.489, 21.356], [-4.079, 6.58, 21.351], [6.019, 1.416, 21.406], [3.614, 3.453, 21.48], [3.041, 0.277, 21.28], [0.719, 2.363, 21.291], [-1.631, 4.44, 21.294], [1.851, 3.809, 24.052], [4.914, 4.86, 23.93], [6.702, -0.338, 23.973], [4.29, 1.713, 24.006], [-0.479, 5.904, 23.923], [1.32, 0.761, 24.067], [-1.082, 2.743, 24.027]]}}, {"contact_face": "(0001)", "contact_strains_percent": [-4.3, -4.3], "area_angstrom2": 105.4, "formula": "Cd49S60Sc66", "electron_barrier_eV": -0.34, "hole_barrier_eV": 2.51, "interface_energy_J_per_m2": -3.15, "rough_electron_barrier_at_the_opposite_face_eV": -0.02, "depth_of_the_deepest_atom_whose_bonding_differs_from_the_bulks_angstrom": 6.8, "k_mesh": [4, 4, 1], "largest_force_eV_per_angstrom": 0.07, "relaxation_settled": true, "thickest_mixed_layer_angstrom": 4.5, "contact_atoms": 66, "contact_atoms_over_3.6_angstrom_from_the_semiconductors": 25, "structure_from_the_learned_potential": {"lattice_angstrom": [[-2.085, 10.835, 0.0], [-8.341, -7.223, 0.0], [-1.329, -4.597, 38.918]], "species": ["Sc", "Sc", "Sc", "Sc", "Sc", "Sc", "Sc", "Sc", "Sc", "Sc", "Sc", "Sc", "S", "S", "S", "S", "S", "Cd", "Sc", "Sc", "Sc", "Sc", "Sc", "Sc", "Sc", "Sc", "Sc", "Cd", "S", "S", "Cd", "S", "Cd", "S", "Cd", "Sc", "Cd", "Sc", "Cd", "Sc", "S", "S", "S", "S", "S", "S", "S", "Cd", "Cd", "Cd", "Cd", "Cd", "Cd", "Cd", "S", "S", "S", "S", "S", "S", "S", "Cd", "Cd", "Cd", "Cd", "Cd", "Cd", "Cd", "S", "S", "S", "S", "S", "S", "S", "Cd", "Cd", "Cd", "Cd", "Cd", "Cd", "Cd", "S", "S", "S", "S", "S", "S", "S", "Cd", "Cd", "Cd", "Cd", "Cd", "Cd", "Cd", "S", "S", "S", "S", "S", "S", "S", "Cd", "Cd", "Cd", "Cd", "Cd", "Cd", "Cd", "Cd", "Cd", "Cd", "Cd", "S", "S", "S", "S", "S", "S", "Cd", "Cd", "S", "Cd", "Sc", "Sc", "Sc", "Sc", "Sc", "Sc", "S", "S", "S", "S", "S", "S", "S", "S", "S", "Sc", "Sc", "Sc", "Sc", "Sc", "Sc", "Sc", "Sc", "Sc", "Sc", "Sc", "Sc", "Sc", "Sc", "Sc", "Sc", "Sc", "Sc", "Sc", "Sc", "Sc", "Sc", "Sc", "Sc", "Sc", "Sc", "Sc", "Sc", "Sc", "Sc", "Sc", "Sc", "Sc", "Sc", "Sc", "Sc"], "cartesian_positions_angstrom": [[-8.727, -4.609, -17.318], [-8.724, 3.883, -17.236], [-4.506, -0.987, -17.215], [-6.584, 1.406, -17.118], [-9.793, 0.978, -17.051], [-2.568, 5.102, -17.042], [-3.491, 2.023, -17.07], [-5.694, -3.968, -17.023], [-4.611, 7.492, -16.93], [-1.44, -0.302, -16.936], [-7.86, -1.521, -16.814], [-5.672, 4.409, -16.692], [-8.037, 0.513, -15.18], [-4.572, -2.525, -15.136], [-7.743, 5.03, -15.119], [-4.213, 5.819, -15.044], [-5.055, 2.332, -15.01], [-1.268, 3.64, -14.873], [-8.148, -6.36, -14.466], [-5.594, -0.221, -14.437], [-1.943, 6.765, -14.266], [-2.363, -1.585, -14.092], [-6.912, -3.331, -14.003], [-2.777, 1.282, -14.03], [-7.282, 2.738, -13.869], [-6.213, 6.384, -13.546], [-3.843, 4.082, -13.257], [-9.871, 1.988, -12.746], [-6.491, 0.74, -12.187], [-6.056, 4.357, -12.068], [-0.709, 3.332, -11.948], [-2.313, 5.667, -12.005], [-8.8, 4.949, -11.973], [-3.405, 2.047, -11.713], [-1.202, 0.154, -11.592], [-4.277, -0.479, -11.552], [-4.326, 7.872, -11.472], [-8.408, -0.691, -11.399], [-6.157, -3.017, -11.308], [-5.561, 2.437, -10.622], [-0.083, 0.05, -9.068], [-4.285, 0.118, -9.039], [-8.34, 0.012, -8.997], [-1.916, 3.656, -9.006], [-4.122, 7.289, -8.94], [-6.159, -3.614, -8.802], [-6.197, 3.53, -8.534], [-2.095, 5.986, -8.059], [-6.138, 6.068, -8.043], [-8.503, 2.436, -8.046], [-2.091, -1.163, -8.044], [-8.295, -4.808, -8.039], [-6.267, -1.205, -8.015], [-3.818, 2.494, -7.932], [-8.341, -4.816, -5.5], [-2.085, 6.019, -5.5], [-6.256, -1.204, -5.5], [-8.341, 2.408, -5.5], [-2.085, -1.204, -5.5], [-4.17, 2.408, -5.5], [-6.256, 6.019, -5.5], [-6.256, -3.612, -4.666], [-8.341, 0.0, -4.666], [-4.17, 0.0, -4.666], [-6.256, 3.612, -4.666], [0.0, 0.0, -4.666], [-2.085, 3.612, -4.666], [-4.17, 7.223, -4.666], [-6.256, -3.612, -2.112], [-8.341, 0.0, -2.112], [-4.17, 0.0, -2.112], [-6.256, 3.612, -2.112], [0.0, 0.0, -2.112], [-2.085, 3.612, -2.112], [-4.17, 7.223, -2.112], [-8.341, -4.816, -1.277], [-2.085, 6.019, -1.277], [-6.256, -1.204, -1.277], [-8.341, 2.408, -1.277], [-2.085, -1.204, -1.277], [-4.17, 2.408, -1.277], [-6.256, 6.019, -1.277], [-8.341, -4.816, 1.277], [-2.085, 6.019, 1.277], [-6.256, -1.204, 1.277], [-8.341, 2.408, 1.277], [-2.085, -1.204, 1.277], [-4.17, 2.408, 1.277], [-6.256, 6.019, 1.277], [-6.256, -3.612, 2.112], [-8.341, 0.0, 2.112], [-4.17, 0.0, 2.112], [-6.256, 3.612, 2.112], [0.0, 0.0, 2.112], [-2.085, 3.612, 2.112], [-4.17, 7.223, 2.112], [-6.256, -3.612, 4.666], [-8.341, 0.0, 4.666], [-4.17, 0.0, 4.666], [-6.256, 3.612, 4.666], [0.0, 0.0, 4.666], [-2.085, 3.612, 4.666], [-4.17, 7.223, 4.666], [-8.341, -4.816, 5.5], [-2.085, 6.019, 5.5], [-6.256, -1.204, 5.5], [-8.341, 2.408, 5.5], [-2.085, -1.204, 5.5], [-4.17, 2.408, 5.5], [-6.256, 6.019, 5.5], [-4.502, 0.095, 7.707], [-1.856, 3.525, 8.97], [-4.077, 7.919, 7.816], [-0.631, -0.479, 7.909], [-4.505, 2.661, 7.954], [-8.568, 2.561, 8.031], [-8.294, -5.161, 8.036], [-6.072, 6.449, 8.183], [-6.569, -1.213, 8.282], [-2.244, 6.102, 8.176], [-8.601, 0.247, 8.77], [-6.333, -3.789, 9.165], [-2.735, 0.159, 9.436], [-6.661, 3.616, 9.397], [-3.982, 2.261, 10.389], [-5.979, 6.052, 10.849], [-6.722, -1.34, 11.005], [-8.289, -5.366, 10.942], [-2.078, 5.456, 11.112], [-2.561, -1.072, 11.495], [-8.712, 0.149, 11.615], [-3.822, 7.289, 11.68], [-8.297, -3.083, 12.026], [-4.383, 4.228, 12.014], [-4.708, -2.48, 11.942], [-2.194, 10.279, 11.979], [-5.494, 0.846, 11.881], [-7.985, 5.07, 12.073], [-2.243, 1.633, 12.242], [-2.134, 8.235, 13.479], [-6.292, -3.707, 13.669], [-7.327, 1.516, 13.564], [-4.19, 2.244, 13.779], [-8.436, -1.33, 13.906], [-6.274, 4.651, 13.92], [-5.124, -0.752, 13.944], [-5.229, 7.769, 13.966], [-1.08, 2.975, 14.077], [-9.326, 4.092, 13.979], [-3.28, 5.356, 14.056], [-1.903, -0.053, 14.197], [-3.802, 8.863, 16.525], [-2.84, 3.472, 16.536], [-3.833, 0.468, 16.562], [-4.896, -2.524, 16.54], [-8.008, 5.311, 16.546], [-4.929, 5.872, 16.551], [-5.97, 2.837, 16.411], [-6.963, -0.115, 16.483], [-7.993, -3.106, 16.562], [-0.671, 1.102, 16.641], [-9.056, 2.24, 16.376], [-1.758, 6.487, 16.478], [-5.243, 7.678, 19.157], [-4.212, 2.298, 19.235], [-5.256, -0.726, 19.316], [-6.246, -3.752, 19.174], [-9.424, 4.07, 19.252], [-6.25, 4.652, 19.203], [-7.312, 1.678, 19.323], [-8.319, -1.329, 19.237], [-1.066, 2.896, 19.246], [-2.13, -0.101, 19.209], [-2.056, 8.306, 19.105], [-3.135, 5.312, 19.176]]}, "structure_relaxed_in_r2scan": {"lattice_angstrom": [[-2.085, 10.835, 0.0], [-8.341, -7.223, 0.0], [-1.312, -4.667, 38.946]], "species": ["Sc", "Sc", "Sc", "Sc", "Sc", "Sc", "Sc", "Sc", "Sc", "Sc", "Sc", "Sc", "S", "S", "S", "S", "S", "Cd", "Sc", "Sc", "Sc", "Sc", "Sc", "Sc", "Sc", "Sc", "Sc", "Cd", "S", "S", "Cd", "S", "Cd", "S", "Cd", "Sc", "Cd", "Sc", "Cd", "Sc", "S", "S", "S", "S", "S", "S", "S", "Cd", "Cd", "Cd", "Cd", "Cd", "Cd", "Cd", "S", "S", "S", "S", "S", "S", "S", "Cd", "Cd", "Cd", "Cd", "Cd", "Cd", "Cd", "S", "S", "S", "S", "S", "S", "S", "Cd", "Cd", "Cd", "Cd", "Cd", "Cd", "Cd", "S", "S", "S", "S", "S", "S", "S", "Cd", "Cd", "Cd", "Cd", "Cd", "Cd", "Cd", "S", "S", "S", "S", "S", "S", "S", "Cd", "Cd", "Cd", "Cd", "Cd", "Cd", "Cd", "Cd", "Cd", "Cd", "Cd", "S", "S", "S", "S", "S", "S", "Cd", "Cd", "S", "Cd", "Sc", "Sc", "Sc", "Sc", "Sc", "Sc", "S", "S", "S", "S", "S", "S", "S", "S", "S", "Sc", "Sc", "Sc", "Sc", "Sc", "Sc", "Sc", "Sc", "Sc", "Sc", "Sc", "Sc", "Sc", "Sc", "Sc", "Sc", "Sc", "Sc", "Sc", "Sc", "Sc", "Sc", "Sc", "Sc", "Sc", "Sc", "Sc", "Sc", "Sc", "Sc", "Sc", "Sc", "Sc", "Sc", "Sc", "Sc"], "cartesian_positions_angstrom": [[-8.707, -4.529, -17.354], [-8.736, 3.94, -17.338], [-4.562, -0.954, -17.24], [-6.624, 1.42, -17.143], [-9.86, 1.088, -16.96], [-2.564, 5.127, -17.115], [-3.472, 2.033, -17.074], [-5.687, -3.948, -16.986], [-4.661, 7.505, -16.9], [-1.44, -0.225, -16.916], [-7.879, -1.441, -16.735], [-5.676, 4.421, -16.677], [-8.086, 0.619, -15.18], [-4.536, -2.459, -15.137], [-7.726, 4.976, -15.199], [-4.166, 5.783, -15.118], [-5.06, 2.346, -15.044], [-1.298, 3.693, -14.905], [-8.082, -6.2, -14.495], [-5.668, -0.183, -14.458], [-1.991, 6.77, -14.237], [-2.358, -1.553, -14.105], [-6.883, -3.215, -14.088], [-2.785, 1.318, -13.999], [-7.238, 2.789, -13.89], [-6.187, 6.362, -13.693], [-3.874, 4.076, -13.323], [-9.883, 2.027, -12.838], [-6.537, 0.761, -12.2], [-6.033, 4.461, -12.091], [-0.686, 3.23, -12.073], [-2.228, 5.564, -12.025], [-8.817, 4.887, -11.938], [-3.461, 2.068, -11.702], [-1.259, 0.089, -11.564], [-4.303, -0.473, -11.515], [-4.279, 7.836, -11.548], [-8.346, -0.798, -11.429], [-6.152, -3.086, -11.365], [-5.627, 2.521, -10.729], [-0.073, 0.025, -9.048], [-4.263, 0.044, -8.997], [-8.344, -0.024, -9.012], [-1.949, 3.62, -8.981], [-4.12, 7.252, -8.977], [-6.177, -3.656, -8.82], [-6.211, 3.512, -8.551], [-2.101, 5.951, -8.075], [-6.144, 6.049, -8.06], [-8.495, 2.404, -8.062], [-2.088, -1.207, -8.062], [-8.315, -4.831, -8.051], [-6.28, -1.247, -8.034], [-3.872, 2.433, -7.966], [-8.341, -4.816, -5.5], [-2.085, 6.019, -5.5], [-6.256, -1.204, -5.5], [-8.341, 2.408, -5.5], [-2.085, -1.204, -5.5], [-4.17, 2.408, -5.5], [-6.256, 6.019, -5.5], [-6.256, -3.612, -4.666], [-8.341, 0.0, -4.666], [-4.17, 0.0, -4.666], [-6.256, 3.612, -4.666], [0.0, 0.0, -4.666], [-2.085, 3.612, -4.666], [-4.17, 7.223, -4.666], [-6.256, -3.612, -2.112], [-8.341, 0.0, -2.112], [-4.17, 0.0, -2.112], [-6.256, 3.612, -2.112], [0.0, 0.0, -2.112], [-2.085, 3.612, -2.112], [-4.17, 7.223, -2.112], [-8.341, -4.816, -1.277], [-2.085, 6.019, -1.277], [-6.256, -1.204, -1.277], [-8.341, 2.408, -1.277], [-2.085, -1.204, -1.277], [-4.17, 2.408, -1.277], [-6.256, 6.019, -1.277], [-8.341, -4.816, 1.277], [-2.085, 6.019, 1.277], [-6.256, -1.204, 1.277], [-8.341, 2.408, 1.277], [-2.085, -1.204, 1.277], [-4.17, 2.408, 1.277], [-6.256, 6.019, 1.277], [-6.256, -3.612, 2.112], [-8.341, 0.0, 2.112], [-4.17, 0.0, 2.112], [-6.256, 3.612, 2.112], [0.0, 0.0, 2.112], [-2.085, 3.612, 2.112], [-4.17, 7.223, 2.112], [-6.256, -3.612, 4.666], [-8.341, 0.0, 4.666], [-4.17, 0.0, 4.666], [-6.256, 3.612, 4.666], [0.0, 0.0, 4.666], [-2.085, 3.612, 4.666], [-4.17, 7.223, 4.666], [-8.341, -4.816, 5.5], [-2.085, 6.019, 5.5], [-6.256, -1.204, 5.5], [-8.341, 2.408, 5.5], [-2.085, -1.204, 5.5], [-4.17, 2.408, 5.5], [-6.256, 6.019, 5.5], [-4.946, 0.018, 7.687], [-1.95, 3.529, 8.946], [-4.167, 7.983, 7.827], [-0.737, -0.415, 7.896], [-4.582, 2.69, 7.986], [-8.635, 2.549, 8.033], [-8.403, -5.172, 8.045], [-6.109, 6.454, 8.19], [-6.896, -1.43, 8.695], [-2.364, 6.093, 8.226], [-8.728, 0.262, 8.851], [-6.355, -3.964, 9.238], [-3.011, 0.045, 9.377], [-6.734, 3.736, 9.311], [-4.063, 2.22, 10.381], [-6.036, 6.052, 10.929], [-6.793, -1.294, 11.158], [-8.301, -5.382, 11.062], [-2.136, 5.478, 11.16], [-2.642, -1.037, 11.5], [-8.791, 0.159, 11.718], [-3.893, 7.307, 11.694], [-8.351, -3.082, 12.104], [-4.436, 4.226, 12.025], [-4.762, -2.468, 12.045], [-2.258, 10.289, 12.001], [-5.524, 0.848, 11.946], [-8.021, 5.049, 12.173], [-2.295, 1.633, 12.228], [-2.231, 8.241, 13.424], [-6.354, -3.704, 13.755], [-7.358, 1.463, 13.627], [-4.216, 2.23, 13.772], [-8.513, -1.337, 14.001], [-6.321, 4.624, 13.962], [-5.172, -0.772, 14.021], [-5.288, 7.802, 14.025], [-1.146, 3.004, 14.104], [-9.359, 4.063, 14.03], [-3.381, 5.376, 14.101], [-1.92, -0.022, 14.232], [-3.834, 8.822, 16.585], [-2.912, 3.432, 16.569], [-3.869, 0.429, 16.633], [-4.944, -2.548, 16.609], [-8.052, 5.225, 16.663], [-5.018, 5.822, 16.61], [-6.034, 2.778, 16.397], [-6.995, -0.146, 16.592], [-8.035, -3.143, 16.633], [-0.695, 1.093, 16.706], [-9.116, 2.16, 16.341], [-1.821, 6.424, 16.583], [-5.266, 7.647, 19.174], [-4.26, 2.266, 19.235], [-5.296, -0.773, 19.354], [-6.284, -3.82, 19.177], [-9.489, 4.034, 19.284], [-6.272, 4.589, 19.242], [-7.347, 1.647, 19.395], [-8.343, -1.379, 19.206], [-1.144, 2.861, 19.296], [-2.18, -0.146, 19.168], [-2.054, 8.289, 19.056], [-3.175, 5.297, 19.169]]}}], "notes_on_the_results": {"notes": ["in cells 1 and 2 the two interfaces together are rich in the semiconductor's anions, as the search could choose among a face's endings and add atoms; a real contact with fewer to draw on could have another barrier", "at electron barriers under 0.18 eV the Fermi level is inside r²SCAN's own conduction band, whose electrons may hold the barrier up", "in all of its cells the two crystals have mixed, so the interface isn't abrupt: the barrier there is that of the mixed layer found, and not of the contact's own crystal and face, and the interface energy includes the heat of that reaction, as far as this thin cell and short search let it go", "the search could add or remove atoms at the chemical potentials given, as if from a reservoir, and the interface energy includes what that gained; had the two crystals been their only source, with pure elements left over, the same cells would give −2.62 J/m², or less if those elements reacted in turn", "the calculated gap is 0.2 to 0.4 eV narrower than the measured one"]}, "run_times": ["structure search with the learned potential PET-MAD, 2 runs (112 to 175 atoms): 503 to 641 s each on 16 vCPUs (Intel Xeon).", "r²SCAN relaxation in our DFT code, 2 runs (112 to 175 atoms): 252 to 617 s each on 16 vCPUs (AMD EPYC).", "r²SCAN single point in our DFT code (112 atoms): 630 s on 16 vCPUs (AMD EPYC).", "r²SCAN single point in our DFT code (175 atoms): 243 s on 60 vCPUs (Intel Xeon)."]}